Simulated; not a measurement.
{"formula": "RbMnScSe3", "space_group": "Cmcm", "property": "magnetic ordering temperature, exchange couplings and magnons", "method": {"name": "r²SCAN linear response, with a classical Monte Carlo", "program": "The DFT code and UppASD 6.0.2", "known_error": "On insulators it came within a fifth of the measured ordering temperature for 10 of 16 in our first test, but within a quarter for only 3 of 11 in a second, where it gave 0.5 to 5 times the measured one."}, "notes": ["The spins are turned slightly, with all the electrons free to relax, and the energy is mapped on E = −Σ J e·e over pairs of unit vectors, so a positive J favours parallel spins.", "The response is on a k-mesh of 45 points, with 252 empty bands and a smearing of 0.05 eV.", "The Curie–Weiss temperature is much rougher than an ordering temperature, and can have the wrong sign where couplings compete.", "A coupling's neighbours are the number of such pairs that an atom of its first site has, on average.", "With the same couplings, quantum spins S would have mean-field and Curie–Weiss temperatures (S + 1)/S times as large as these classical ones.", "For Cr, Mn, Fe and Ni, r²SCAN's couplings are about 1.1 to 1.7 times too strong (judging by Alaei et al., arXiv:2504.15764). Classical spins order too low, which partly hides that in the temperature.", "The remaining notes are on the crystal's structure and ground state.", "Without a U, the gap in r²SCAN+rVV10 of a compound with moments on an open d shell can be several times too narrow.", "r²SCAN+rVV10 can choose the wrong magnetic order, or give one to a crystal that really has none."], "caution": "Some of these results are doubtful; see the notes after them.", "values": {"neel_temperature_K": 154, "mean_field_temperature_K": 319, "curie_weiss_temperature_K": -407, "model_keeps_the_order": true, "magnon_bandwidth_meV": 40, "fastest_magnon_speed_km_per_s": 24, "mean_spins_with_what_they_induce_μB": {"Mn": 4.85}, "chief_couplings": [{"pair": "Mn–Mn", "distance_Å": 3.99, "neighbours": 2, "spins": "opposed", "J_meV": -25.2}, {"pair": "Mn–Mn", "distance_Å": 5.4, "neighbours": 2, "spins": "parallel", "J_meV": -6.2}, {"pair": "Mn–Mn", "distance_Å": 6.71, "neighbours": 4, "spins": "opposed", "J_meV": -10.8}, {"pair": "Mn–Mn", "distance_Å": 9.64, "neighbours": 4, "spins": "parallel", "J_meV": 0.28}, {"pair": "Mn–Mn", "distance_Å": 9.64, "neighbours": 4, "spins": "half opposed", "J_meV": 0.02}]}, "structure": {"cell": {"a": 3.991, "b": 15.102, "c": 10.528}, "sites": [["Rb", "4c", 0, 0.2566, 0.25], ["Mn", "4c", 0, 0.5393, 0.25], ["Sc", "4a", 0, 0, 0], ["Se", "4c", 0, 0.9403, 0.25], ["Se", "8f", 0, 0.3797, 0.548]], "relaxed_in": "r²SCAN+rVV10", "starting_structure": "a calculated one, made by putting other elements into a structure from the Materials Project or the Crystallography Open Database and relaxing it with the learned potential PET-OMat"}, "ground_state": {"method": "r²SCAN+rVV10", "program": "dft", "energy_above_hull_meV_per_atom": 8, "magnetic_order": "antiferromagnetic"}, "notes_on_the_results": {"notes": ["In this calculation it is an insulator.", "All of one atom's couplings add up to: Mn +82.5 meV. In such a sum each counts as positive where it favours this order. The model fades them out between 7 and 14 Å, and each sum is of the faded ones, though the chief couplings are given whole. In the model, parallel spins lie 94 meV per spin above this order, with the structure held.", "In the model this order is stable against every small turn, so no spiral, canting or other order lies lower.", "In one direction its order has next to no stiffness, since its layers or chains are hardly coupled or since couplings cancel, and a lone layer or chain of such spins never quite orders. So the Monte Carlo's figure is only an estimate: the temperature at which the order spreads across the finite sample that was simulated, or across one of its layers. Whether and where the real crystal orders would depend on its anisotropy and on quantum fluctuations, which are left out.", "The magnons are from linear spin-wave theory without anisotropy. The long waves' speed in the slowest direction couldn't be settled."]}, "run_times": {"this_property": ["r²SCAN single point (24 atoms, 24 k-points, spin-polarised, light settings): 15 s on 16 vCPUs (Intel Xeon).", "r²SCAN single point with exchange couplings (24 atoms, 45 k-points, spin-polarised): 11 min on 16 vCPUs (Intel Xeon).", "UppASD, classical Heisenberg Monte Carlo temperature scan with the model's ground state and spin waves (4 spins and 140 couplings per cell, supercells of some thousands of spins): 61 s on 16 vCPUs (AMD EPYC).", "Together these used 3.2 vCPU-hours."]}}